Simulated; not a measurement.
{"formula": "BiNbO4", "space_group": "Pnna", "property": "the electronic and static permittivities, Born charges and optical vibrations at Γ", "method": {"name": "the dielectric response, starting from the crystal as relaxed in HSEsol", "program": "our DFT code", "run_in": "HSEsol", "as_run": ["Our DFT code calculated the response to a field and the vibrations at Γ by perturbation theory in HSEsol, for the relaxed crystal. The force constants come from a coarser k-mesh than usual, and are corrected by the change that r²SCAN shows between the two."], "by_quantity": ["birefringence: HSEsol, of the electrons alone, at long wavelengths; in size", "refractive index: HSEsol, of the electrons alone, at long wavelengths"], "in_general": "Perturbation theory gives the electronic permittivity and, except in most magnets, the Born charges. Where it can't take the ground state's functional, another stands in. Harmonic vibrations give the ions' part. Against measurements, r²SCAN's electronic permittivity was typically 5% off (HSE06's 2%), at worst 31% high or 66% low, and the top frequency 3%. Across 120 crystals, r²SCAN's static permittivity was typically 4% off below 20, and 21% above. Our DFT code gives the electrons' response and force constants. A repeat uses VASP. Our own scripts take slopes where runs give only forces or Berry phases, impose symmetry and sum rules, find the modes, and apply Gonze and Lee's formulas.", "caveats": ["Those differ slightly, which adds to the error of any difference between the runs, and can by itself fail a check."]}, "notes": ["Our DFT code calculated the response to a field and the vibrations at Γ by perturbation theory in HSEsol, for the relaxed crystal. The force constants come from a coarser k-mesh than usual, and are corrected by the change that r²SCAN shows between the two."], "caution": "Some of these results are doubtful; see the notes after them.", "values": {"electronic_permittivity": 5.24, "static_permittivity": null, "refractive_index": 2.289, "birefringence": 0.067, "lowest_optical_vibration_at_Γ_in_cm⁻¹": 25, "highest_vibration_at_Γ_without_the_longitudinal_shift_in_cm⁻¹": 916, "highest_vibration_at_Γ_with_the_longitudinal_shift_in_cm⁻¹": 916}, "structure": {"cell": {"a": 5.637, "b": 11.627, "c": 4.957}, "sites": [["Bi", "4c", 0.25, 0, 0.2194], ["Nb", "4d", 0.648, 0.25, 0.25], ["O", "8e", 0.0822, 0.0984, 0.9146], ["O", "8e", 0.1444, 0.6945, 0.0055]], "relaxed_in": "HSEsol", "starting_structure": "a measured one from the Crystallography Open Database"}, "notes_on_the_results": {"notes": ["Electronic permittivity ε∞, with the ions held: 5.11 along a, 5.42 along b and 5.19 along c, with a mean of 5.24. Well below the gap and above the vibrations, the mean gives a refractive index of 2.289, and the birefringence is 0.067.", "Born charges in e, as means over directions: Bi +4.48 (principal values +3.97, +4.24 and +5.22), Nb +7.28, O1 −2.90 (principal values −4.73, −2.92 and −1.05), O2 −2.98 (principal values −5.50, −2.17 and −1.26).", "The static permittivity is too unsure to count as a result. It rests on a polar vibration so soft, at 25 cm⁻¹, that a small error in the forces would change it by more than a fifth. As calculated, the static permittivity would be 22.1 along a, 126 along b and 28.6 along c, with a mean of 58.8. The polar vibrations' mean frequency, weighted by what each adds and taken over inverse squares, is only roughly 42 cm⁻¹.", "Optical vibrations at Γ, without the longitudinal shift, run from 25 to 916 cm⁻¹, and number 69. The lowest one's kinetic energy is 68% Bi and 31% O, and the highest one's 97% O. With the field that a long polar wave brings, the polar vibrations reach 816 cm⁻¹ at most, so the highest frequency is still the 916 of one that isn't polar."], "on_the_method": {"caveats": ["The static permittivity is too unsure to count as a result. It rests on a polar vibration so soft, at 25 cm⁻¹, that a small error in the forces would change it by more than a fifth."]}}, "run_times": {"this_calculation": ["Our DFT code, HSEsol DFPT Γ-point phonons with their ground state (24 atoms, 18 k-points): 36 min on 16 vCPUs (Intel Xeon).", "Our DFT code, r²SCAN DFPT Γ-point phonons with their ground state, 2 runs (24 atoms): 32 s (36 k-points) and 39 s (18 k-points) on 16 vCPUs.", "Our DFT code, HSEsol single point (24 atoms, 8 k-points): 44 s on 16 vCPUs (Intel Xeon).", "Our DFT code, HSEsol DFPT permittivity and Born charges with their ground state (24 atoms, 8 k-points): 8.3 min on 16 vCPUs (AMD EPYC).", "Our DFT code, HSEsol DFPT permittivity and Born charges with their ground state (24 atoms, 32 k-points): 19 min on 32 vCPUs (Intel Xeon).", "Our DFT code, r²SCAN DFPT permittivity and Born charges with their ground state (24 atoms, 8 k-points): 4.4 min on 4 vCPUs (Intel Xeon).", "Our DFT code, r²SCAN DFPT permittivity and Born charges with their ground state (24 atoms, 36 k-points, further k-points of its own for the field's response): 17 s on 16 vCPUs (AMD EPYC).", "Together these used 23 vCPU-hours."]}}